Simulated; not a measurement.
{"conductor": "TaN (WC type)", "boundary": "(11-23) twin boundary", "disorientation_deg": 87, "series": ["The resistance of grain boundaries in TaN (WC type): twins by 180° on planes through [1-100]", "The resistance of grain boundaries in TaN (WC type): twins by 180° about the boundary's normal", "The resistance of the (11-23) twin boundary in WC type conductors"], "method": "Landauer transmission at zero bias between two semi-infinite perfect crystals, from plane-wave PAW DFT in our DFT code, in r²SCAN, PBEsol and LDA, all on one structure. The junction's potential comes from a slab of 170 atoms, with about 25 Å or more of each crystal, k-points that span 57 Å or more, Fermi–Dirac occupations at 300 K and no search for lower electronic states. Each crystal's potential comes from a bulk run of its own. The plane waves fade out smoothly around 510 eV in r²SCAN, 480 eV in PBEsol and 510 eV in LDA. The conductance per area, G, is averaged over the electrons' energies at 300 K, with the atoms at rest, and is summed over 1,244 inequivalent k-points in r²SCAN, which the program refined. With G₁ and G₂ the perfect crystals' ballistic conductances, the specific resistance is 1/G − (1/G₁ + 1/G₂)/2, a formula that takes the arriving electrons' directions to be randomised. G is both spins' sum, as if they mixed freely in the crystals. 1 fΩ m² is 10⁻¹⁵ Ω m². In r²SCAN, PBEsol and LDA we left out the program's second self-consistent run, at 300 K and on refined k-points.", "structure_found_by": "The clean boundary is flat, ordered and at 0 K. 4,284 trials on interatomic potentials, ranked by the learned potential PET-MAD, proposed its forms, at the crystal's own composition. r²SCAN relaxed the best in a periodic bicrystal, whose boundaries are about 14 Å apart, and this is the lowest that ended soundly, or the simplest that ties with it. It was then set between two perfect crystals at r²SCAN's lattice, which were held at the offset of that bicrystal's grains, and r²SCAN relaxed the 19 Å between them again, in a slab with about 7 Å or more of each.", "tests": "On 15 ordered grain boundaries in 11 conductors, 25 Å of each crystal in the slab changed the resistance by at most 0.5%. Relaxing a region about 10 Å thicker around each of those boundaries changed its resistance by at most 2%. As a second code, SIESTA with TBtrans repeated 200 of our smaller ordered boundaries in PBEsol, on the same structures and by the same formula. Of those, 95 had a guest, and 183 were drawn at random. It gave no result on 2 more. Our DFT code's whole resistance differed from SIESTA's by a median 1.3%, and by at most 20%.", "lab_check": "We found no usable measurement of the resistance of a boundary or fault in such a compound. On elemental metals' clean boundaries this method missed its lab check, as in earlier studies, since real polycrystals resisted up to several times as much.", "doubts": ["Some of these results are doubtful; see the notes after them."], "results": {"r²SCAN": {"specific_resistance_fOhm_m2": 52.2, "conductance_per_fOhm_m2": 0.01127, "perfect_crystal's_ballistic_conductance_per_fOhm_m2": 0.0274, "percent_of_channels_reflected": 58.8, "specific_resistance_by_spin_fOhm_m2": {"up": 71.9, "down": 153}, "program's_estimate_of_the_k_sum's_error_in_the_conductance_percent": 1.0}, "PBEsol": {"specific_resistance_fOhm_m2": 28.8, "conductance_per_fOhm_m2": 0.01789, "perfect_crystal's_ballistic_conductance_per_fOhm_m2": 0.0368, "percent_of_channels_reflected": 51.4, "specific_resistance_by_spin_fOhm_m2": {"up": 54.4, "down": 60.2}, "program's_estimate_of_the_k_sum's_error_in_the_conductance_percent": 0.8}, "LDA": {"specific_resistance_fOhm_m2": 26.9, "conductance_per_fOhm_m2": 0.0188, "perfect_crystal's_ballistic_conductance_per_fOhm_m2": 0.038, "percent_of_channels_reflected": 50.6, "specific_resistance_by_spin_fOhm_m2": {"up": 53.1, "down": 53.1}, "program's_estimate_of_the_k_sum's_error_in_the_conductance_percent": 0.9}}, "range_across_methods_as_percent_of_their_mean": 70.4, "resistivity_that_one_such_boundary_across_a_line_every_10_nm_would_add_uOhm_cm": {"r²SCAN": 522, "PBEsol": 288, "LDA": 269}, "copper_calculated_likewise": {"boundary": "Σ5 (210)[001] symmetric tilt boundary", "specific_resistance_fOhm_m2": {"r²SCAN": 0.142, "PBEsol": 0.14, "LAK": 0.146}, "this_boundary's_over_that": {"r²SCAN": 370, "PBEsol": 210}}, "the_boundary": {"about": "In r²SCAN, for the clean boundary in the periodic bicrystal. A bond joins unlike atoms within 2.78 Å. An atom is disturbed if its neighbours lie, as a root mean square, over a tenth of the shortest bond from their places in either grain.", "lattice_constants_A": [2.937, 2.937, 2.885], "energy_J_m2": 2.847, "excess_volume_A3_per_A2": 0.75, "repeat's_area_A2": 26.8, "the_boundary's_plane_is": "no mirror or glide plane", "disturbed_atoms_per_nm2": 52.3, "net_bonds_missing_per_nm2": 26.1, "shortest_distances_A": {"bicrystal": {"N–N": 2.62, "N–Ta": 1.95, "Ta–Ta": 2.83}, "bulk": {"N–N": 2.88, "N–Ta": 2.23, "Ta–Ta": 2.88}}}, "its_electrons": {"method": "r²SCAN", "percent_reflected_at_0.15_eV_below_the_Fermi_level_at_it_and_0.15_eV_above": [62, 59, 84], "least_and_most_Bader_charge_e": {"between_the_crystals": {"Ta": [1.25, 1.86], "N": [-1.7, -1.59]}, "in_the_lower_crystal": {"N": -1.66, "Ta": 1.66}}, "least_and_most_moment_muB": {"Ta": [0.0, 0.26], "N": [0.0, 0.02]}}, "structure": {"repeat_in_the_plane_A": [[5.0862, 0.0, 0.0], [-2.5431, 5.2653, 0.0]], "lower_crystal": {"fills_the_heights_below_A": 4.008, "vectors_A": [[5.0862, 0.0, 0.0], [2.5431, 5.2653, 0.0], [2.5431, 1.2283, 0.8044]], "atoms_A": [["Ta", 2.051, 2.567, 6.623], ["N", 2.898, 3.005, 8.634]]}, "atoms_between_A": [["Ta", 2.051, 4.147, 4.208], ["N", 2.898, 2.13, 4.613], ["Ta", 2.051, 0.111, 5.014], ["N", 0.356, 3.359, 5.415], ["Ta", -0.492, 1.341, 5.82], ["N", -2.186, 4.588, 6.218], ["Ta", 2.05, 2.568, 6.623], ["N", 2.898, 0.555, 7.023], ["Ta", -0.49, 3.801, 7.43], ["N", 0.356, 1.785, 7.825], ["Ta", 2.051, 5.025, 8.23], ["N", 2.9, 3.013, 8.625], ["Ta", 2.059, 0.985, 9.05], ["N", 0.347, 4.264, 9.45], ["Ta", -0.499, 2.237, 9.841], ["N", 0.341, 0.223, 10.238], ["Ta", 2.054, 3.441, 10.625], ["N", 2.939, 1.441, 10.954], ["Ta", -0.501, 4.78, 11.559], ["N", 0.285, 2.766, 11.72], ["Ta", 4.68, 0.718, 12.316], ["N", 2.876, 3.948, 12.48], ["Ta", 1.339, 3.208, 13.416], ["N", 1.285, 0.907, 13.477], ["Ta", 2.954, 0.754, 14.584], ["N", 2.268, 2.877, 15.178], ["Ta", -2.094, 4.909, 15.33], ["N", -0.39, 1.569, 15.906], ["Ta", 0.498, 3.587, 16.221], ["N", 2.207, 0.352, 16.631], ["Ta", 3.054, 2.37, 17.022], ["N", 2.192, 4.391, 17.415], ["Ta", 0.492, 1.121, 17.816], ["N", -0.356, 3.143, 18.241], ["Ta", 0.489, 5.157, 18.629], ["N", 2.19, 1.918, 19.042], ["Ta", 3.034, 3.934, 19.437], ["N", 4.73, 0.686, 19.84], ["Ta", 0.493, 2.701, 20.241], ["N", -0.356, 4.721, 20.646], ["Ta", 3.036, 1.473, 21.044], ["N", 2.188, 3.492, 21.451], ["Ta", 0.492, 0.244, 21.85], ["N", -0.355, 2.263, 22.254], ["Ta", 0.492, 4.28, 22.654], ["N", 2.188, 1.034, 23.057]], "upper_crystal": {"fills_the_heights_above_A": 23.258, "vectors_A": [[-5.0862, 0.0, 0.0], [-2.5431, -5.2653, 0.0], [-2.5431, -1.2283, 0.8044]], "atoms_A": [["Ta", 0.492, 2.699, 20.242], ["N", -0.355, 2.261, 22.253]]}}, "notes_on_the_results": {"doubts": ["In r²SCAN, PBEsol and LDA: a crystal has few channels. ", "In LDA: the program warned of lost moment."]}, "run_times": ["r²SCAN relaxation between two leads, in our DFT code (80 atoms): 32 s on one H100.", "r²SCAN transmission in our DFT code, in which at least one calculation stopped for want of memory: 2 s on 32 vCPUs (AMD EPYC 9755).", "r²SCAN transmission in our DFT code (170 atoms): 780 s on one H100.", "PBEsol transmission in our DFT code (170 atoms): 819 s on one H100.", "LDA transmission in our DFT code (170 atoms): 894 s on one H100."]}